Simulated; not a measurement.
{"formula": "Gd(SH)S", "space_group": "P2_1/m", "property": "Mössbauer parameters", "of": {"nucleus": "155Gd"}, "method": {"name": "r²SCAN", "program": "dft", "known_error": "In our tests its isomer shifts missed 17 measured ones by 0.02 mm/s on average, of a range of 0.7."}, "notes": ["The parameters are for atoms at rest. Velocities are for the γ ray of 86.5 keV. The coupling is eQVzz, for the ground level's tabulated quadrupole moment Q of +1270 mb (Stone, IAEA, INDC(NDS)-0833, 2021).", "The isomer shift is against a source in SmPd₃, from the density at the nucleus by a straight line that is fitted to the measured shifts of 17 sites. Thirteen of those sites are in closely related silicides, and none is in an oxide. In our tests on three metals, Vzz was 0.4 to 1.6 times the measured one.", "Spin–orbit coupling is left out, which can move the gradients at and beside Gd. In our tests it moved some heavy elements' by next to nothing, and Bi's in Bi₂Se₃ by over half.", "The gradients are those of the magnetic state, whose order, uneven filling of the orbitals or slight distortion can give a site a gradient or an asymmetry that the structure's symmetry forbids.", "The remaining notes are on the crystal's structure and ground state.", "The gap in r²SCAN is typically 20 to 30% too narrow, by our tests.", "r²SCAN can choose the wrong magnetic order, or give one to a crystal that really has none."], "values": {"sites": {"Gd": {"isomer_shift_mm_per_s": 0.55, "quadrupole_coupling_mm_per_s": -1.19, "Vzz_1e21_V_per_m2": -2.71, "asymmetry": 0.12, "Vzz_axis": "at 72° to its shortest bond (to S)"}}}, "structure": {"cell": {"a": 5.419, "b": 4.239, "c": 7.278, "beta": 109.23}, "sites": [["Gd", "2e", 0.1698, 0.25, 0.3178], ["H", "2e", 0.506, 0.25, 0.9236], ["S", "2e", 0.7218, 0.25, 0.4265], ["S", "2e", 0.7597, 0.25, 0.9392]], "relaxed_in": "r²SCAN", "starting_structure": "a calculated one, made by putting other elements into a structure from the Materials Project or the Crystallography Open Database and relaxing it with the learned potential PET-OMat"}, "ground_state": {"method": "r²SCAN", "program": "dft", "energy_above_hull_meV_per_atom": 0, "magnetic_order": "antiferromagnetic"}, "notes_on_the_results": {"notes": ["No hyperfine field is given, since in our tests at Eu and Gd its contact part was 3 to 8 times the whole measured field."]}, "run_times": {"this_property": ["r²SCAN single point with electric field gradients (16 atoms, 120 k-points, spin-polarised): 20 s on 16 vCPUs (Intel Xeon)."]}}